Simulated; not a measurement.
{"property": "core-level binding energies and their shifts (XPS)", "surface": "amorphous SiO₂ with 4.1 F per nm²", "species": "CF2 (difluorocarbene), after a reaction on the surface. Its C is bonded to 1 O and 1 Si of the surface. It has gone into one of the slab's bonds. Within the slab 1 Si–O bond opened.", "structure_from": "r²SCAN+rVV10 in our DFT code relaxed it, after a search with a learned potential. That search was for the whole adsorbate and met this product on the way, so other products may lie lower, and the barrier to it wasn't calculated. In that functional it lies at -1.74 eV from the clean slab and the free adsorbate.", "series": ["Core levels of the products of the adsorption of CF2 on fluorinated SiO₂, changing its form and face", "Core levels of the products of the adsorption of CF2 on amorphous SiO₂, changing how the surface is ended"], "slab": "The slab was cut from a glass that the learned potential PET-MAD-S 1.6 quenched from the melt, and that r²SCAN+rVV10 relaxed to zero stress. Its lower part is held, and the cut bonds there are capped with H or OH. That potential chose which silanols to condense, and annealed the top, and r²SCAN+rVV10 then chose among several forms. F took the place of every silanol's OH, and one Si bears two. Here its cell has 54 O, 29 Si, 6 H, 8 F and C in all, on 1.45 nm², which makes 0.69 of the added species per nm². This is one patch of 1.5 nm² of one glass, whose sites differ from each other and from other patches'. It has strained small rings, and hollows about 5 Å deep. Its highest filled level lies at its back. The clean face is metastable, as a rearranged form of a slab of 95 atoms lies about 1.6 eV lower in r²SCAN+rVV10.", "definition": "A binding energy is the energy that takes one electron out of that atom's core shell, with the other electrons relaxed and the nuclei held, as in the main line of an X-ray photoelectron spectrum (XPS). It counts from the clean face's vacuum level, with the substrate's own lines held where they are on the clean face, as spectra are aligned in practice. A measured spectrum counts from the sample's Fermi level, and so lies several eV lower, so it's the distances between the lines here, the substrate's included, that compare with one. A shift is this line less the other, so that a positive one is a higher binding energy. Its initial-state part is the change in the depth of the shell's Kohn–Sham level without a hole, and its final-state part is the rest, which is negative where the hole is better screened. Satellites, multiplets and vibrations are left out.", "method": "Plane-wave PAW DFT in VASP 6.6.1, in r²SCAN, HSE06 and PBEsol, all on that one structure, with a cutoff of 450 eV, real-space projectors, Gaussian smearing of 0.05 eV, the Γ point, and the Coulomb kernel cut off across the vacuum. The PAW files are O, Si_GW, H, F and C. Each energy is the difference of two self-consistent total energies, with and without the hole (ΔSCF). The hole is spherical and has no spin, and the rest of the core is frozen. The runs have no spin. The electron leaves the slab. Our own classical correction turns the thin slab, with a hole in every cell, into a thick solid with one hole. It treats the hole as a charge in a layered dielectric (after Komsa and Pasquarello, Phys. Rev. Lett. 110, 095505, 2013), whose permittivity is the slab's own answer to a field in r²SCAN. With a hole the bands' fillings are held, with few or no empty bands, so VASP's warnings of too few bands and of their order are expected. The energy is minimised until a step gains under 3 meV, or for at most 16 steps (twice, if those still gain over 30), in PBEsol from the ground state's orbitals, and then in each other functional from the last one's. That aims at the state which grows out of the ground state, though where the hole pulls an empty level down, electrons can drift into it. Charges are Bader's, from critic2, and count the hole's own. They're only a rough guide to a shift, since a hole makes its atom's basin swell, and the border between two atoms of one element moves easily. So a species' gain of Bader electrons overstates what the hole draws from the slab, most of all where its atom is bonded to the surface. A bond here is a distance within about 0.4 Å of the sum of two covalent radii.", "scale": "The calculation gives only differences, so each functional is made to match one measured line of each element, which no shift depends on: C 1s at 290.84 eV in CH4 gas (as given by Wang and Chong, 2025); F 1s at 694.31 eV in HF gas (as given by Beach, 1985); Si 2p3/2 at 107.1 eV in SiH4 gas (our estimate from the 107.3 eV that Ozaki et al., 2016 give for Si 2p, which we take for the doublet's centre); O 1s at 539.9 eV in H2O gas (as given by Ozaki et al., 2016).", "known_errors": "Our lab check was on OH, water and small molecules on oxides, half of them on TiO₂. r²SCAN missed 14 measured shifts between two lines of one element in one sample by 0.30 eV on average, or 11% of their mean size (HSE06 by 0.31 eV and PBEsol by 0.29 eV), and by 1.1 at most, and had the right sign in 14 of the 14 of 0.2 eV or more. It missed 4 distances between lines of unlike elements by 0.34 eV on average, or 0.16% (HSE06 by 0.26 eV and PBEsol by 0.53 eV), and by 0.5 at most. That met our own marks. It had no case like this one, with such a species on this sort of substrate, so these values' errors may be larger. On the molecules by which we chose the PAW files, r²SCAN's shifts differed on average from those of all-electron PySCF, whose whole core relaxes, by 0.05 eV for C (1%; 10 molecules; 0.03 eV in the final-state part alone), 0.03 eV for F (3%; 8 molecules; 0.01 eV in the final-state part alone), 0.18 eV for Si (7%; 6 molecules; 0.11 eV in the final-state part alone) and 0.03 eV for O (2%; 8 molecules; 0.05 eV in the final-state part alone). In tests on a few insulators and semiconductors, a line moved by 0.03 eV on average and 0.16 at most with the holes twice as far apart, at the same coverage (21 holes, in PBEsol); by 0.03 eV on average and 0.10 at most with a thicker slab (9 holes, in PBEsol); by 0.01 eV on average and 0.08 at most with a finer k-mesh (15 holes, in PBEsol); by 0.03 eV on average and 0.13 at most with a cutoff of 600 eV and exact projectors (9 holes, in r²SCAN). Between our thin slabs of one compound, the distance of the substrate's own lines from each other varies by up to about 0.4 eV (0.7 in SrTiO₃). No shift of a surface species from a free molecule was checked against measurements, and such a one also has the error of the face's vacuum level. The lines are for this coverage, and include the field of the species in the other cells. In three PBEsol tests outside metals, a quarter of the coverage moved a line by 0.14 to 0.37 eV, or 14 to 27% of the species' change to the vacuum level. A line also depends on its structure: bonds 0.02 Å shorter moved one molecule's Hf 4f by 0.22 eV.", "substrate": {"about": "Its own lines are of a hole on one atom near the clean slab's middle, which is only 5 Å under its outermost atoms, moved by their initial-state shifts to the mean of that element's atoms there.", "binding_energy_eV": {"Si 2p3/2": {"r²SCAN": 109.51, "HSE06": 109.57, "PBEsol": 109.25}, "O 1s": {"r²SCAN": 538.8, "HSE06": 538.8, "PBEsol": 538.77}}, "standard_deviation_of_those_atoms'_levels_in_r²SCAN_eV": {"Si": 0.17, "O": 0.17}, "electronic_permittivity_in_the_slab's_middle_in_r²SCAN": 2.3, "change_of_the_vacuum_level_from_the_clean_face's_in_r²SCAN_eV": 0.13}, "lines": [{"line": "C 1s", "atom": "C1", "which_is": "C in CF2, bonded to 2 F, and to O and Si of the surface", "atoms_like_it_with_itself": 1, "bond_lengths_ang": {"F": [1.37, 1.39], "surface O": [1.35], "surface Si": [1.92]}, "height_over_the_clean_face's_outermost_heavy_atom_ang": -1.8, "binding_energy_eV": {"r²SCAN": 296.66, "HSE06": 296.91, "PBEsol": 296.51}, "shifts": [{"from": "free CF2's C bonded to 2 F", "eV": {"r²SCAN": -1.54, "HSE06": -1.66, "PBEsol": -1.61}, "initial-state_part_in_r²SCAN_eV": 0.96, "final-state_part_in_r²SCAN_eV": -2.5}], "in_r²SCAN": {"bader_charge_without_and_with_the_hole_e": [1.2, 0.55], "species'_gain_of_bader_electrons_with_the_hole": 0.82, "correction_for_the_hole's_images_already_included_eV": 2.14}}, {"line": "F 1s", "atom": "F2", "which_is": "F in CF2, bonded to C", "atoms_like_it_with_itself": 2, "bond_lengths_ang": {"C": [1.37]}, "height_over_the_clean_face's_outermost_heavy_atom_ang": -1.5, "binding_energy_eV": {"r²SCAN": 692.86, "HSE06": 692.87, "PBEsol": 692.82}, "shifts": [{"from": "free CF2's F bonded to C", "eV": {"r²SCAN": -2.63, "HSE06": -2.6, "PBEsol": -2.71}, "initial-state_part_in_r²SCAN_eV": -1.13, "final-state_part_in_r²SCAN_eV": -1.5}], "in_r²SCAN": {"bader_charge_without_and_with_the_hole_e": [-0.66, 0.06], "species'_gain_of_bader_electrons_with_the_hole": 0.26, "correction_for_the_hole's_images_already_included_eV": 2.16}}, {"line": "Si 2p3/2", "atom": "Si3", "which_is": "surface Si bonded to 3 O, and to C of the species", "atoms_like_it_with_itself": 1, "bond_lengths_ang": {"O": [1.61, 1.61, 1.62], "species C": [1.92]}, "height_over_the_clean_face's_outermost_heavy_atom_ang": -3.3, "binding_energy_eV": {"r²SCAN": 108.94, "HSE06": 109.05, "PBEsol": 108.72}, "shifts": [{"from": "the substrate's own line", "eV": {"r²SCAN": -0.56, "HSE06": -0.52, "PBEsol": -0.53}, "initial-state_part_in_r²SCAN_eV": -0.37, "final-state_part_in_r²SCAN_eV": -0.19}], "in_r²SCAN": {"bader_charge_without_and_with_the_hole_e": [3.12, 3.01], "correction_for_the_hole's_images_already_included_eV": 2.06}}, {"line": "O 1s", "atom": "O4", "which_is": "surface O bonded to Si, and to C of the species", "atoms_like_it_with_itself": 1, "bond_lengths_ang": {"Si": [1.62], "species C": [1.35]}, "height_over_the_clean_face's_outermost_heavy_atom_ang": -1.7, "binding_energy_eV": {"r²SCAN": 539.33, "HSE06": 539.34, "PBEsol": 539.32}, "shifts": [{"from": "the substrate's own line", "eV": {"r²SCAN": 0.53, "HSE06": 0.54, "PBEsol": 0.55}, "initial-state_part_in_r²SCAN_eV": 0.38, "final-state_part_in_r²SCAN_eV": 0.15}], "in_r²SCAN": {"bader_charge_without_and_with_the_hole_e": [-1.41, -0.79], "correction_for_the_hole's_images_already_included_eV": 2.15}}], "agreement_of_the_functionals": {"shifts_whose_sign_they_agree_on": 4, "shifts_whose_sign_they_disagree_on": 0, "their_mean_span": "0.07 eV, or 6% of the shifts' mean size"}, "clean_face's_top_atoms'_binding_energies_in_r²SCAN_eV": ["F bonded to Si, 0.2 Å deep: 693.22", "Si bonded to F and 3 O, 1.6 Å deep: 109.78", "O bonded to 2 Si, 2.7 Å deep: 538.83", "Si bonded to 2 F and 2 O, 1.5 Å deep: 110.30", "Si bonded to 4 O, 2.1 Å deep: 109.64"], "structure": {"about": "In Å, with z along the outward normal. The atoms with lines are numbered, and the rest of the species and the slab's nearest atoms follow.", "cell_ang": [[12.048, 0.0, 0.0], [-0.184, 12.041, 0.0], [0.0, 0.0, 20.0]], "atoms": ["C1 0.00 0.00 0.00", "F2 -0.73 -1.13 0.24", "Si3 1.05 -0.28 -1.58", "O4 -0.86 1.04 0.08", "F 0.92 0.08 1.04", "O 0.19 -0.72 -2.87", "O 1.78 1.12 -1.90", "O 2.09 -1.47 -1.25", "Si -0.79 2.62 0.43", "O -2.27 3.11 0.78", "O -0.19 3.39 -0.85", "F 0.16 2.89 1.64", "O -0.82 -3.86 0.62", "F -3.43 0.22 0.68", "O 1.59 -2.77 1.00", "O -2.28 -0.12 -2.22", "Si -1.35 -1.11 -3.09", "Si 3.27 1.68 -2.14", "Si 2.78 -2.24 0.02", "O 3.82 -1.17 0.61", "O -1.58 -2.61 -2.55", "O -2.89 2.40 -2.16", "Si 0.76 -4.10 0.57", "O 4.22 0.99 -1.03"]}, "run_times": ["the ground state of a slab in VASP, in PBEsol and then r²SCAN and then HSE06, with its answer to a field (98 atoms): 593 s on 16 vCPUs (Intel Xeon).", "a core hole of a slab in VASP, in PBEsol and then r²SCAN and then HSE06, 4 runs (98 atoms): 456 to 534 s each on 16 vCPUs (AMD EPYC, Intel Xeon)."]}